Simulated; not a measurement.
{"formula": "Rb2Cd2Te2S", "space_group": "C2/m", "property": "refractive index and optical absorption", "method": {"name": "r²SCAN+rVV10 by independent particles, moved to HSE06's gap, without excitons, local fields, phonons or spin–orbit coupling", "program": "dft", "known_error": "In our tests on 54 crystals with direct gaps over 1.2 eV, it missed the refractive index measured below the gap by 3% on average, while Abbe numbers were about a quarter too high, and absorption near the edge was often only half the measured."}, "notes": ["If p, d or f levels of Te form a band edge, spin–orbit coupling mixes them, which can shrink the spread between polarisations.", "The onsets share the error of HSE06's gap. In our tests on 150 semiconductors to which it gave 1 to 4 eV, HSE06 missed the measured gap by 0.3 eV on average, and was up to about 1 eV too narrow in ionic ones.", "The remaining notes are on the crystal's structure and ground state.", "The gap in r²SCAN+rVV10 is typically 20 to 30% too narrow, by our tests.", "With spin–orbit coupling a gap in r²SCAN+rVV10 is usually too narrow, so it needn't be nearer the real one than the gap without."], "caution": "Some of these results are doubtful; see the notes after them.", "values": {"refractive_index_at_long_wavelengths": 2.32, "electronic_permittivity": 5.37, "refractive_index_at_589_nm": 2.54, "refractive_index_at_589_nm_by_polarisation": {"at 4° from c": 2.46, "nearly perpendicular to the bc plane": 2.52, "along b": 2.64}, "birefringence_at_long_wavelengths": 0.102, "birefringence_at_589_nm": 0.18, "abbe_number": null, "onset_of_direct_absorption_at_1_per_μm_eV": 2.53, "onset_above_band_gap_eV": 0.1, "onset_of_direct_absorption_at_10_per_μm_eV": 2.88, "direct_absorption_at_589_nm_per_μm": 0, "efficiency_of_an_ideal_solar_cell_0.5_μm_thick_by_direct_absorption_percent": 11.9}, "structure": {"cell": {"a": 14.505, "b": 4.582, "c": 8.485, "beta": 121.46}, "sites": [["Rb", "4i", 0.4461, 0, 0.6903], ["Cd", "4i", 0.1898, 0, 0.0766], ["Te", "4i", 0.1851, 0, 0.7252], ["S", "2a", 0, 0, 0]], "relaxed_in": "r²SCAN+rVV10", "starting_structure": "a calculated one from the Alexandria database"}, "ground_state": {"method": "r²SCAN+rVV10", "program": "dft", "energy_above_hull_meV_per_atom": 3, "magnetic_order": "none"}, "notes_on_the_results": {"notes": ["Every transition is moved up by 0.41 eV, which makes the least direct gap 2.44 eV, as in HSE06. That is also its band gap.", "The transition across r²SCAN+rVV10's least direct gap, at Γ, is allowed: its Kane energy 2|p|²/m is 2.75 eV, as a mean over polarisations. Another strong transition lies only 0.13 eV higher, and isn't counted.", "Some polarisation reaches 1 per μm at 2.45 eV, and at 2.61 eV all of them do, a spread of 0.16 eV. The first polarisation lies along b and the last nearly perpendicular to the ab plane, 90° apart.", "Up to 9 eV, the mean ε₂, smoothed by 0.1 eV, has a peak of 8.8 at 5.5 eV.", "The mean index rises by 0.2958 from 656 to 486 nm, for an Abbe number of 5.2, which doesn't count, since the crystal absorbs at or near those wavelengths.", "Sunlight (AM1.5G) offers 7.0 mA/cm² above the band gap of 2.44 eV, of which a film 500 nm thick on a mirror, with no reflection at its front, absorbs 6.1. With only the radiative loss of a perfect absorber with that gap, a film's efficiency would be 11.9%.", "Spin–orbit coupling, which is left out, narrows the least direct gap by 0.19 eV, and may move the onsets by as much."]}, "run_times": {"this_property": ["HSE06 single point with band energies (7 atoms, 45 k-points, bands at 8 k-points): 15 s on 16 vCPUs (AMD EPYC).", "r²SCAN+rVV10 single point with independent-particle optics (7 atoms, 72 k-points, 36-point k-mesh for the optics, 90 bands, k·p interpolation between the k-points): 51 s on 4 vCPUs (Intel Xeon).", "r²SCAN+rVV10 single point with independent-particle optics (7 atoms, 72 k-points, 1 k-point for the optics, 15 empty bands): 28 s on 4 vCPUs (Intel Xeon).", "Together these used 9.3 vCPU-minutes."]}}